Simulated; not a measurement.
{"formula": "C14H8CuF4N4O4", "space_group": "P-1", "property": "electric field gradients and quadrupole couplings", "method": {"name": "r²SCAN+rVV10", "program": "dft", "known_error": "In our tests on 74 crystals, none a known magnet or with a U, 83 quadrupole couplings lay typically 10% from the measured ones, but small ones can be far off, and in four salts with nearly degenerate d orbitals Fe's Mössbauer splittings were mostly 1.6 to 3 times too large."}, "notes": ["The gradients are for atoms at rest. Vzz is the tensor's principal value of largest size. A coupling is the size of eQVzz/h, for the isotope's tabulated quadrupole moment Q (Stone, IAEA, INDC(NDS)-0833, 2021). A site's number counts its element's sites in the structure's order.", "The gradients are those of the magnetic state, whose order, uneven filling of the orbitals or slight distortion can give a site a gradient or an asymmetry that the structure's symmetry forbids. Where it makes a site's atoms differ, the largest is given. An NQR line leaves out the hyperfine field of that order, which would split it.", "Our tests had no ²H, and no ¹⁴N in a molecule. Where water or a CH₃, NH₃ or NH₄ group turns, a measured coupling is an average, and can be far smaller.", "The remaining notes are on the crystal's structure and ground state.", "r²SCAN binds monovalent Cu in oxides too weakly against divalent Cu and the metal, by about 0.1 eV for each Cu atom in our test against measurement. So it makes Cu₂O unstable against CuO and Cu, though the real one is stable.", "Without a U, the gap in r²SCAN+rVV10 of a compound with moments on an open d shell can be several times too narrow.", "r²SCAN+rVV10 can choose the wrong magnetic order, or give one to a crystal that really has none."], "caution": "Some of these results are doubtful; see the notes after them.", "values": {"sites": {"Cu": {"Vzz_1e21_V_per_m2": 5.48, "asymmetry": 0.97, "isotope": "63Cu", "quadrupole_coupling_size_MHz": 29.2, "highest_NQR_line_MHz": 16.7}, "C1": {"Vzz_1e21_V_per_m2": -2.05, "asymmetry": 0.11}, "C2": {"Vzz_1e21_V_per_m2": 3.22, "asymmetry": 0.22}, "C3": {"Vzz_1e21_V_per_m2": -2.3, "asymmetry": 0.48}, "C4": {"Vzz_1e21_V_per_m2": -2.1, "asymmetry": 0.17}, "C5": {"Vzz_1e21_V_per_m2": 1.31, "asymmetry": 0.07}, "C6": {"Vzz_1e21_V_per_m2": 3.98, "asymmetry": 0.65}, "C7": {"Vzz_1e21_V_per_m2": 4.22, "asymmetry": 0.59}, "O1": {"Vzz_1e21_V_per_m2": -13.4, "asymmetry": 0.37, "isotope": "17O", "quadrupole_coupling_size_MHz": 8.28, "highest_NQR_line_MHz": 2.42}, "O2": {"Vzz_1e21_V_per_m2": 9.74, "asymmetry": 0.67, "isotope": "17O", "quadrupole_coupling_size_MHz": 6.03, "highest_NQR_line_MHz": 1.68}, "N1": {"Vzz_1e21_V_per_m2": -3.39, "asymmetry": 0.7, "isotope": "14N", "quadrupole_coupling_size_MHz": 1.68, "highest_NQR_line_MHz": 1.55}, "N2": {"Vzz_1e21_V_per_m2": -4.02, "asymmetry": 0.75, "isotope": "14N", "quadrupole_coupling_size_MHz": 1.99, "highest_NQR_line_MHz": 1.86}, "H1": {"Vzz_1e21_V_per_m2": 2.85, "asymmetry": 0.15, "isotope": "2H", "quadrupole_coupling_size_MHz": 0.197, "highest_NQR_line_MHz": 0.155}, "H2": {"Vzz_1e21_V_per_m2": 2.92, "asymmetry": 0.09, "isotope": "2H", "quadrupole_coupling_size_MHz": 0.202, "highest_NQR_line_MHz": 0.156}, "H3": {"Vzz_1e21_V_per_m2": 2.99, "asymmetry": 0.1, "isotope": "2H", "quadrupole_coupling_size_MHz": 0.207, "highest_NQR_line_MHz": 0.16}, "H4": {"Vzz_1e21_V_per_m2": 2.97, "asymmetry": 0.08, "isotope": "2H", "quadrupole_coupling_size_MHz": 0.205, "highest_NQR_line_MHz": 0.158}, "F1": {"Vzz_1e21_V_per_m2": 28.6, "asymmetry": 0.14}, "F2": {"Vzz_1e21_V_per_m2": 28.4, "asymmetry": 0.15}}}, "structure": {"cell": {"a": 7.016, "b": 7.125, "c": 7.538, "alpha": 85.08, "beta": 77.52, "gamma": 78.66}, "sites": [["Cu", "1a", 0, 0, 0], ["C", "2i", -0.0031, 0.2036, 0.6477], ["C", "2i", 0.1757, 0.2901, 0.0348], ["C", "2i", 0.2766, 0.8285, 0.434], ["C", "2i", 0.2784, 0.9043, 0.2614], ["C", "2i", 0.3399, 0.4022, 0.0157], ["C", "2i", 0.4256, 0.4798, 0.8494], ["C", "2i", 0.4175, 0.4248, 0.1655], ["O", "2i", 0.0201, 0.3347, 0.1482], ["O", "2i", 0.216, 0.1488, 0.9318], ["N", "2i", 0.1021, 0.7611, 0.4883], ["N", "2i", 0.106, 0.8839, 0.2115], ["H", "2i", 0.0511, 0.7051, 0.6159], ["H", "2i", 0.1396, 0.2404, 0.6425], ["H", "2i", 0.3837, 0.8134, 0.5195], ["H", "2i", 0.3923, 0.9667, 0.1703], ["F", "2i", 0.3584, 0.4636, 0.6997], ["F", "2i", 0.3422, 0.3502, 0.3295]], "relaxed_in": "r²SCAN+rVV10", "starting_structure": "a measured one from the Crystallography Open Database"}, "ground_state": {"method": "r²SCAN+rVV10", "program": "dft", "energy_above_hull_meV_per_atom": 275, "magnetic_order": "ferromagnetic", "kind_of_order_is_decided_in_this_method": false}, "notes_on_the_results": {"notes": ["By Löwdin's projections, Cu's d orbitals hold 9.31 electrons, and dxy + dx²−y² − (dxz + dyz)/2 − dz² is +0.27, with z along the axis of Vzz. These counts move charge from anions to cations, so they compare only between sites with like neighbours, and to about 0.03 electron. A positive imbalance makes Vzz more positive, but uneven p orbitals, which aren't counted, often outweigh it.", "Where the asymmetry is near 1, Vzz's sign and axis say little.", "The remaining notes are on the crystal's structure and ground state.", "Its volume ends 7% smaller than in the measured structure from which it began. The calculation leaves out thermal and zero-point expansion.", "The magnetic order is undecided, since the lowest states are too close to rank with confidence. The spins lie 7.0 Å or more apart and hardly couple, so they would be paramagnetic at all but the lowest temperatures."]}, "run_times": {"this_property": ["r²SCAN+rVV10 single point with electric field gradients (35 atoms, 120 k-points, spin-polarised): 59 s on 16 vCPUs (AMD EPYC).", "r²SCAN+rVV10 single point (35 atoms, 120 k-points, spin-polarised): 86 s on 16 vCPUs (AMD EPYC).", "Together these used 39 vCPU-minutes."]}}